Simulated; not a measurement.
{"formula": "La3SbPN", "space_group": "P2_1/m", "property": "orbital make-up of the electronic states", "method": {"name": "r²SCAN+rVV10, with Löwdin's projections of the states", "program": "our DFT code", "known_error": "In our tests on 61 crystals, our DFT code and VASP agreed within 0.05 eV on a centre and 1 point on a share nine times in ten, but another choice of orbitals often changes a share by 10 to 60% of itself, and typically moves a centre by 0.1 eV, or by 0.3 for an early metal's d and 0.7 for a metal's p."}, "notes": ["Our DFT code projects the states on free atoms' orbitals, made orthogonal by Löwdin's method, and our own script averages over energy, so counts and shares are approximate.", "A shell's centre is the mean energy of the middle 80% of its filled states, over all its element's atoms, and its marks are the means around their 10% and 90% points. Its count includes its share of the bonds, so a formally empty shell has one too.", "What a shell has below the lowest energy that is counted, as in the 2s bands of N, O and F, is left out, so its count can be short.", "Energies are from the Fermi level, and states are counted down to −12 eV, or −17 for Sb 5s. A shell may have gaps between its marks, so its centre is a mean and needn't be a level. Weight in a distant band can pull a mark far out, and the centre too.", "Densities of states are of both spins, and are converged to about 5%, except beside narrow peaks and in dips. Those at the Fermi level are averaged over about 0.1 eV, so beside a steep edge they take in its tail.", "The rest of the states lies in shells that aren't named, such as most elements' outer s, or in no orbital, as between the atoms. Most metals' empty p shells aren't projected on, so their neighbours' counts and shares take in part of that weight.", "The d shell of La is wide enough to take in part of the neighbours' states, so its weight in the filled states and at the Fermi level can be too high.", "The f shell of La is empty in the free atom, so its count is mixed in from other states, and its weight in the filled states and at the Fermi level depends much on the projection.", "These states are calculated without spin–orbit coupling, which would split Sb 5p."], "caution": "The crystal's structure or ground state is in some doubt; see the notes after the results.", "values": {"filled_shells": {"La 5d": {"electrons_per_atom": 1.8, "centre_eV": -2.42, "lower_mark_eV": -7.5, "upper_mark_eV": -1.1}, "La 4f": {"electrons_per_atom": 0.2, "centre_eV": -1.63, "lower_mark_eV": -4.5, "upper_mark_eV": -0.7}, "Sb 5s": {"electrons_per_atom": 1.6, "centre_eV": -8.32, "lower_mark_eV": -8.5, "upper_mark_eV": -7.9}, "Sb 5p": {"electrons_per_atom": 3.9, "centre_eV": -1.43, "lower_mark_eV": -2.6, "upper_mark_eV": -0.7}, "P 3p": {"electrons_per_atom": 3.8, "centre_eV": -2.04, "lower_mark_eV": -2.9, "upper_mark_eV": -1.2}, "N 2p": {"electrons_per_atom": 3.8, "centre_eV": -2.15, "lower_mark_eV": -2.9, "upper_mark_eV": -1.1}}, "states_at_the_fermi_level_per_eV_per_atom": 0.014, "mean_states_per_eV_per_atom_in_ranges_from_the_fermi_level": {"−1.5 to 0 eV": 0.62, "−0.3 to 0 eV": 0.048, "0 to 0.3 eV": 0.023, "0 to 1.5 eV": 0.33}, "shares_at_the_fermi_level_percent": {"Sb 5p": 41, "La 5d": 35, "La 4f": 9, "P 3p": 9, "N 2p": 3, "the rest": 3}, "states_at_the_fermi_level_per_eV_per_atom_of_its_element": {"La 5d": 0.01, "La 4f": 0.003, "Sb 5s": 0.0, "Sb 5p": 0.034, "P 3p": 0.007, "N 2p": 0.002}}, "structure": {"cell": {"a": 8.944, "b": 4.352, "c": 9.566, "beta": 103.56}, "sites": [["La", "2e", 0.0646, 0.25, 0.3372], ["La", "2e", 0.334, 0.25, 0.9772], ["La", "2e", 0.6023, 0.25, 0.3409], ["Sb", "2e", 0.6945, 0.25, 0.7307], ["P", "2e", 0.1582, 0.25, 0.644], ["N", "2e", 0.5893, 0.25, 0.1045]], "relaxed_in": "r²SCAN+rVV10", "starting_structure": "a calculated one from the Alexandria database"}, "ground_state": {"method": "r²SCAN+rVV10", "program": "our DFT code", "energy_above_hull_meV_per_atom": 108, "magnetic_order": "none"}, "notes_on_the_results": {"notes": ["Within 1.5 eV of the Fermi level the density of states, per eV and atom and averaged over about 0.1 eV, is highest (1.34) at the lower end of that range. Within 1.5 eV of the Fermi level it is lowest (0.009) at +0.05 eV.", "The remaining notes are on the crystal's structure and ground state.", "The ground state's bands, in r²SCAN+rVV10, touch or overlap only slightly, and that functional can close a real gap."]}, "run_times": {"this_property": ["Our DFT code, r²SCAN+rVV10 single point with density of states (12 atoms, 128 k-points, 840-point k-mesh for the density of states): 53 s on 16 vCPUs (AMD EPYC)."]}}